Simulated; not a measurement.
{"formula": "Ba2Pt3AgZn4", "space_group": "P-4m2", "property": "optical response and colour of a metal", "method": {"name": "r²SCAN", "program": "dft", "known_error": "In our tests on 21 metals, its reflectance near 633 nm missed the measured one by 4 percentage points in the median, but by 19 to 28 in copper, TiN and AuAl₂, and in an earlier test by 38 in VN."}, "notes": ["The spectrum is that of independent particles, without local fields or spin–orbit coupling. The free electrons' damping isn't calculated, but taken as 0.1 eV. The transitions between bands are smeared by 0.1 eV, and their lifetimes, which would smooth peaks and dips, are left out.", "A reflectance is a flat surface's at normal incidence, and the colour is that of its mirror reflection in daylight. They and ε are means over polarisations. The film is free-standing and has that mean ε, and the sunlight is AM1.5G. The sphere is far smaller than the wavelength, and a value for a range is a mean over photon energy.", "The lowest plasmon is taken as the first energy at which ε₁ rises through zero with an ε₂ under 2, or under 5 if that zero is sharp. The strongest peak of energy loss can lie far higher. Over 8 eV ε₁ often grazes zero, so the plasmon can be many eV wide, and another zero could have counted. Its energy hasn't been tested against measurement."], "structure": {"cell": {"a": 4.521, "c": 10.36}, "sites": [["Ba", "2g", 0, 0.5, 0.2512], ["Pt", "1a", 0, 0, 0], ["Pt", "2g", 0, 0.5, 0.6238], ["Ag", "1b", 0.5, 0.5, 0], ["Zn", "1c", 0.5, 0.5, 0.5], ["Zn", "1d", 0, 0, 0.5], ["Zn", "2g", 0, 0.5, 0.8729]], "relaxed_in": "r²SCAN", "starting_structure": "a calculated one from the Alexandria database"}, "values": {"unscreened_plasma_energy_of_free_electrons_eV": 3.88, "least_unscreened_plasma_energy_over_polarisations_eV": 2.99, "polarisation_of_plasmon_and_onset": "across c", "lowest_plasmon_eV": 19.89, "interband_onset_eV": null, "reflectance_percent": {"450 nm": 50, "550 nm": 53, "633 nm": 60, "650 nm": 62}, "permittivity_at_633_nm": {"ε1": -7.1, "ε2": 14}, "interband_ε2": {"0.5 eV": 61, "0.75 eV": 41, "1 eV": 34, "1.25 eV": 30, "1.5 eV": 25, "2 eV": 13, "3 eV": 9.2, "5 eV": 3.8}, "plasmonic_quality_−ε1/ε2_at_633_nm": 0.51, "colour_CIELAB": {"L*": 78, "a*": 3, "b*": 4, "C*": 4}, "sunlight_absorbed_by_an_opaque_piece_percent": 39, "daylight_through_a_10_nm_film_percent": 32, "width_of_hyperbolic_range_eV": 0.0, "absorption_of_a_small_sphere_in_water_um2_per_um3": {"400 to 700 nm": 22, "700 to 1350 nm": 5.3}, "mean_interband_ε2_from_800_to_2500_nm": 36}, "ground_state": {"method": "r²SCAN", "program": "dft", "energy_above_hull_meV_per_atom": 27, "magnetic_order": "none"}, "notes_on_the_results": {"notes": ["The free electrons' plasma energy is 3.88 eV (4.3 across c and 3.0 along c). The plasmon is given for light polarised across c, where the crystal conducts best. That polarisation's ε₁ first rises through zero at 6.20 eV, but with an ε₂ of 2.3 that is too damped to count as a plasmon. With such a loss a zero counts only if its width is under a fifth of its energy, and this one's width is 2.36 eV. The lowest zero that is sharp, or has little loss, is the plasmon at 19.89 eV.", "For light polarised across c, the ε₂ of the transitions between bands is already over 1 at 0.3 eV, the lowest energy that is looked at, so no onset is given. A clear window, in which it stays under 1 just above the plasmon, is looked for only where the plasmon lies under 5 eV.", "At 633 nm, depending on the polarisation, it reflects 59% across c and 62% along c, a contrast of 2 points by the unrounded values.", "The absorption of a small sphere of it in water has no strong, clear peak between 0.5 and 5 eV, but rises to 122 μm² per μm³ by 5 eV. The sphere's plasmon needs ε₁ near −3.5 and a small ε₂.", "From 0.50 eV to 1.27 eV, ε₁ is negative for one polarisation and positive for another, and that is the widest of several such stretches. But to count as hyperbolic it has to be larger in size than ε₂ in both, and no such range is 0.05 eV wide. Within that stretch it comes nearest at 0.68 eV, where ε is −38 + 46i across c and 24 + 44i along c."]}, "run_times": {"this_property": ["r²SCAN single point with independent-particle optics (10 atoms, 294 k-points, 147-point k-mesh for the optics, 159 bands, k·p interpolation between the k-points): 93 s on 4 vCPUs (AMD EPYC)."]}}